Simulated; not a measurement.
{"formula": "Sn2P2Se6", "space_group": "P2_1/c", "property": "relaxed structure and ground state", "method": {"name": "r²SCAN", "program": "dft", "spin_orbit_shift_from": {"band gap": "r²SCAN+SOC", "formation energy": "r²SCAN+SOC"}, "in_general": "The crystal is relaxed with density functional theory in a plane-wave PAW code, using r²SCAN, a meta-GGA functional, with spin. DFT starts from a learned potential's guess (PET-MAD or PET-OMat) where that lies near the starting structure, and from the starting structure too where the guess goes far. A few collinear magnetic orders are tried wherever a moment survives, and the relaxation keeps the starting symmetry unless such an order lowers it. All this is at 0 K, for perfectly ordered crystals, without zero-point energy, spin–orbit coupling, a Hubbard U or long-range dispersion forces."}, "notes": ["Its formula, as written here, counts as 2 formula units."], "caution": "Some of these results are doubtful; see the notes after them.", "values": {"volume_Å3_per_atom": 27.0, "density_g_per_cm3": 4.76, "formation_energy_eV_per_atom": -0.287, "cohesive_energy_eV_per_atom": 3.13, "band_gap_eV": 1.54, "least_direct_gap_eV": 1.67, "formation_energy_with_spin_orbit_eV_per_atom": -0.282, "band_gap_with_spin_orbit_eV": 1.51, "magnetic_order": "none"}, "structure": {"cell": {"a": 6.903, "b": 7.836, "c": 12.058, "beta": 124.13}, "sites": [["Sn", "4e", 0.2529, 0.1342, 0.2937], ["P", "4e", 0.1212, 0.6031, 0.0684], ["Se", "4e", 0.1028, 0.1937, 0.9401], ["Se", "4e", 0.2927, 0.6946, 0.9692], ["Se", "4e", 0.3709, 0.0086, 0.7649]], "relaxed_in": "r²SCAN", "starting_structure": "a measured one from the Crystallography Open Database", "before_relaxation": {"space_group": "P2_1/c", "cell": {"a": 6.81, "b": 7.679, "c": 11.706, "beta": 124.47}, "sites": [["Sn", "4e", 0.2158, 0.1251, 0.254], ["P", "4e", 0.1249, 0.6062, 0.0649], ["Se", "4e", 0.1083, 0.1916, 0.944], ["Se", "4e", 0.2862, 0.6979, 0.9585], ["Se", "4e", 0.3787, 0.0075, 0.7693]]}}, "measured": ["Measured at an unlisted temperature: a = 6.810 Å, b = 7.679 Å, c = 11.706 Å and β = 124.47° (Soviet Physics, Crystallography 33, 761, 1988; COD 1540830). The relaxed volume is 7.0% larger. In the measured cell, the relaxed fractional coordinates put the farthest atom 0.39 Å from its measured place."], "notes_on_the_results": {"notes": ["Relaxed Sn₂P₂Se₆ (its formula unit is taken as SnPSe₃): space group P2_1/c, 20 atoms in the primitive cell, 27.00 Å³ per atom, 4.76 g/cm³", "Neighbours: Sn has 5 Se at 2.84 to 3.25 Å [2 more Se at 3.55 to 3.58 Å]. P has 3 Se (2 at 2.18 and 1 at 2.22 Å) and 1 P at 2.24 Å. Se1 has 1 P at 2.18 Å and 1 Sn at 2.84 Å (P–Se–Sn 97°). Se2 has 1 P at 2.22 Å and 2 Sn at 2.86 and 3.25 Å. Se3 has 1 P at 2.18 Å and 2 Sn at 2.99 and 3.25 Å.", "DFT ends in this structure from the starting structure. From a learned potential's guess it ends in another form, which isn't clearly lower.", "Formation energy: −0.287 eV per atom, from grey Sn (space group Fd-3m), black P (space group Cmce; measured enthalpies usually start from red P or else from white P, which lies higher) and trigonal Se (space group P3_121).", "Magnetism: no moments survive from a start with parallel spins.", "Band gap (r²SCAN): 1.54 eV, indirect, from a point near k = (0, 0.29, 0) to a point near k = (0.45, 0, −0.85). The least direct gap is 1.67 eV, at a point near k = (0.45, 0, −0.8). Here k is in the reciprocal axes of the conventional cell.", "Band gap in r²SCAN, with spin–orbit coupling: 1.51 eV, against 1.54 eV without it. With it the least direct gap is 1.64 eV.", "In r²SCAN the coupling raises the formation energy by 0.005 eV per atom, to −0.282."]}, "run_times": {"this_calculation": ["r²SCAN single point, 2 runs (20 atoms): 17 s (72 k-points) and 18 s (24 k-points, spin-polarised) on 16 vCPUs (AMD EPYC).", "r²SCAN single point, 2 runs (20 atoms): 11 s (12 k-points) and 21 s (24 k-points, spin-polarised) on 4 vCPUs (AMD EPYC).", "r²SCAN relaxation, 4 runs (20 atoms): from 12 s (72 k-points, 2 steps) to 51 s (24 k-points, 9 steps) on 16 vCPUs (AMD EPYC), summing to 93 s.", "r²SCAN single point with band energies, 3 runs (20 atoms, 24 k-points): from 13 s (bands at 27 k-points) to 16 s (bands at 54 k-points) on 16 vCPUs (AMD EPYC), summing to 44 s.", "r²SCAN single point with band energies (20 atoms, 24 k-points, bands at 10 k-points): 20 s on 4 vCPUs (AMD EPYC).", "r²SCAN+SOC single point with band energies (20 atoms, 12 k-points, bands at 16 k-points): 23 s on 16 vCPUs (AMD EPYC).", "Together these used 55 vCPU-minutes."]}}